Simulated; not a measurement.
{"formula": "TiRh3", "space_group": "Pm-3m", "property": "thermal expansion", "method": {"name": "the quasi-harmonic approximation to first order (Grüneisen's relation), by finite displacements in r²SCAN", "program": "The DFT code for the forces and stresses, with our own scripts for the phonons and their sums", "known_error": "In our test of r²SCAN on 24 metals, mostly elements, the mean coefficient near 300 K was typically 10% from the measured one, and nine in ten were within 27%."}, "notes": ["The phonons are frozen waves at 3 special wavevectors, in supercells of up to 16 atoms, with the crystal pulled and pushed by up to 0.8%.", "The modes and the stiffness are kept as at 0 K, so above 300 K a real crystal's coefficient usually rises further than these do.", "The full quasi-harmonic approximation, which lets the crystal soften as it swells, is no surer than the first order. Here the full approximation takes each frequency as a straight line in the strain. In our test on seven cubic crystals, a fifth to a third of its rise over the first-order value came from that simplification.", "In our test, a finer set of wavevectors typically moved the Grüneisen parameter of a group of modes by under 0.1, but by up to 0.4, and its mean frequency by up to 6%.", "The listed modes are at the volume of 0 K, and their Grüneisen parameters are for pressure from all sides. A single mode's is less sure than a group's, above all at a low frequency.", "Left out are defects, melting and other changes of phase, and any anharmonicity beyond the modes' shift with strain.", "A mean coefficient is over the directions, and at one temperature unless a range is named. The bulk moduli are Reuss's bound. Those at 0 and 300 K are the static lattice's at those temperatures' volumes, so they have only the softening that comes from swelling. The modes are grouped by frequency, and their Grüneisen parameters are weighted by heat capacity. Those, the thermal pressures and any compliances are at the volume of 0 K with zero-point motion, and the mean coefficient is the thermal pressure over three times the modulus there.", "Wavevectors q are in the reciprocal axes of the conventional cell."], "caution": "The crystal's structure or ground state is in some doubt; see the notes after the results.", "structure": {"cell": {"a": 3.821}, "sites": [["Ti", "1a", 0, 0, 0], ["Rh", "3c", 0, 0.5, 0.5]], "relaxed_in": "r²SCAN", "starting_structure": "a measured one from the Crystallography Open Database"}, "values": {"mean_linear_expansion_at_300_K_1e-6_per_K": 8.9, "mean_linear_expansion_by_temperature_1e-6_per_K": {"100 K": 5.6, "200 K": 8.2, "300 K": 8.9, "400 K": 9.2, "500 K": 9.3, "700 K": 9.5, "1000 K": 9.7, "1300 K": 9.8}, "mean_linear_expansion_from_300_to_1000_K_1e-6_per_K": 9.4, "fully_quasi_harmonic_expansion_at_300_K_1e-6_per_K": 9.4, "electrons_part_of_expansion_1e-6_per_K": 0.1, "mean_gruneisen_parameter_at_300_K": 2.31, "mean_frequency_by_third_of_the_modes_cm-1": {"lowest": 127, "middle": 174, "highest": 220}, "gruneisen_parameter_by_third_of_the_modes": {"lowest": 2.0, "middle": 2.4, "highest": 2.7}, "part_of_mean_expansion_by_third_of_the_modes_1e-6_per_K": {"lowest": 2.6, "middle": 2.9, "highest": 3.2}, "thermal_pressure_at_300_K_MPa_per_K": 6.6, "zero_point_swelling_percent_of_volume": 0.36, "volume_at_300_K_Å3_per_atom": 14.07, "density_at_300_K_g_per_cm3": 10.52, "static_bulk_modulus_GPa": 251, "bulk_modulus_at_0_K_GPa": 247, "bulk_modulus_at_300_K_GPa": 242, "heat_capacity_at_constant_pressure_at_300_K_J_per_K_mol_atoms": 24.5, "specific_heat_at_300_K_J_per_g_K": 0.275, "electrons_part_of_heat_capacity_J_per_K_mol_atoms": 0.6, "calculated_wavevectors": [{"at": "q = (1/4, 0, 0)", "percent_of_zone": 25.0, "modes_as_cm-1_and_gruneisen_parameter": [[82, 1.9], [82, 1.9], [119, 2.0], [163, 2.3], [163, 2.3], [172, 2.17], [181, 2.93], [181, 2.93], [182, 2.67], [215, 2.74], [215, 2.74], [227, 2.59]]}, {"at": "q = (1/2, 1/4, 0)", "percent_of_zone": 50.0, "modes_as_cm-1_and_gruneisen_parameter": [[122, 1.9], [135, 1.8], [144, 2.2], [156, 2.3], [162, 2.0], [178, 1.96], [193, 2.54], [198, 2.42], [208, 2.51], [209, 2.91], [225, 2.6], [233, 2.25]]}, {"at": "q = (1/2, 1/2, 1/4)", "percent_of_zone": 25.0, "modes_as_cm-1_and_gruneisen_parameter": [[108, 1.8], [126, 2.0], [126, 2.0], [142, 1.7], [148, 2.4], [148, 2.4], [153, 2.1], [162, 2.4], [213, 3.22], [213, 3.22], [224, 2.87], [261, 2.34]]}]}, "measured": ["Measured: density 10.51 g/cm³.", "Measured: volume 13.96 Å³/atom (diffraction)."], "ground_state": {"method": "r²SCAN", "program": "dft", "energy_above_hull_meV_per_atom": 0, "magnetic_order": "none"}, "notes_on_the_results": {"notes": ["The wavevectors were chosen by the learned potentials PET-OMAD and PET-MAD, which give 10.1 and 8.7 × 10⁻⁶/K for the mean coefficient, on structures that the potentials relaxed and DFT didn't. In our tests such a set typically missed a denser one's mean coefficient by 1%, and one time in ten by 4%.", "No mode at these wavevectors has a negative Grüneisen parameter.", "In DFT the crystal has no imaginary mode at the wavevectors that were calculated for these numbers, near the volume that zero-point motion gives it. The electrons are smeared by 0.25 eV, which can hide an instability that comes from states near the Fermi level. The crystal is stable throughout the zone in the learned potentials PET-OMAD, PET-MAD and PET-OMat, on structures that the potentials relaxed and DFT didn't.", "A separate calculation of its harmonic spectrum, by frozen waves, found no imaginary mode at its own wavevectors.", "The remaining notes are on the crystal's structure and ground state.", "Learned potentials relaxed some other structures of this formula and put them higher, and DFT didn't calculate them, so one may still be lower."]}, "run_times": {"this_property": ["The learned potential PET-OMAD, relaxation, and quasi-harmonic phonons in supercells (4-atom unit cell): 21 s on 4 vCPUs (AMD EPYC).", "The learned potential PET-MAD, relaxation, and quasi-harmonic phonons in supercells (4-atom unit cell): 34 s on 4 vCPUs (AMD EPYC).", "The learned potential PET-OMat, relaxation, and quasi-harmonic phonons in supercells (4-atom unit cell): 20 s on 4 vCPUs (AMD EPYC).", "r²SCAN single point, 6 runs (4 atoms, 2,916 k-points): 8 to 14 s each on 4 vCPUs, summing to 65 s.", "r²SCAN single point, 12 runs (16 atoms): from 14 s (144 k-points) to 49 s (140 k-points) on 16 vCPUs, summing to 5.2 min.", "Together these used 93 vCPU-minutes."]}}